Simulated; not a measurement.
{"material": "amorphous SiO₂/largely crystalline HfO₂ with an oxide layer of 50% Dy and 50% Pr", "family": "dipole layers between amorphous silica and largely crystalline hafnia", "design": {"dopant": "Pr", "codopant": "Dy", "share": 50}, "added_cations_1e14_per_cm2": {"Dy": 3.63, "Pr": 3.63}, "method": "Learned potentials made this structure. NEP89 quenched the two films, and PET-MAD relaxed them, and then, with every mass set to 25 u, melted the middle of the stack at 5000 K, held it at 3200 K for 4.5 ps, cooled it to 1400 K in 9 ps and then to 100 K, and relaxed it. r²SCAN in our DFT code at 500 eV (PAW, Γ point, dipole correction) then relaxed it for up to 12 steps, towards 0.12 eV/Å. Atoms tagged 0 stayed where the potentials put them, and those tagged 2 moved as one body. The undoped stacks' and crystalline oxides' values were calculated beforehand in our DFT code, with the same PAW files. A threshold shift is the vacuum step of a blank, which is the same stack with a layer of HfO₂, less this stack's. The learned potential is poor for open 4f shells, so it melted Y in place of Dy, and only the DFT relaxation tells the two apart. There Dy is trivalent, with its 4f electrons held in the core, so their levels are left out of the gap. The learned potential is poor for open 4f shells, so it melted La in place of Pr, and only the DFT relaxation tells the two apart. There Pr is trivalent, with its 4f electrons held in the core, so their levels are left out of the gap.", "check_against_measurements": "This method missed its check: for six elements, differences between mean shifts were 0.32 V off, where 0.25 was allowed and predicting no change gives 0.44. That supports a large change's direction, and not its size. The other quantities are unchecked. Measured with Dy alone, in other stacks: about −0.25 V from a 1 nm cap, of which an unknown share reached the interface (Van Elshocht et al., Journal of Vacuum Science and Technology B 27, 209, 2009). No measured shift was compared for Pr.", "limits": "There is no silicon channel, gate metal or fixed charge, and the layer was put at the interface by hand. The potentials have no explicit long-range electrostatics. PET-MAD's energies favour large dipoles more than r²SCAN's do, so it probably exaggerates differences between layers. The slab's free faces can set its gap. The melt's height is fixed by an assumed volume for each oxide, which the added thickness mostly repeats.", "note": "This is one small glass. Its step scatters from glass to glass by 0.6 to 1.2 V, depending on the layer, so only the mean of many is a prediction. A state's shares are as our DFT code divides it among the atoms, and another division would give other shares.", "caution": "Some of these results are doubtful; see the notes after them.", "zero_of_the_shifts": "The blank only adds HfO₂ to HfO₂, which should shift nothing, yet its vacuum step lies 0.26 ± 0.05 V from that of the stack with no layer, for an unknown cause. So the zero of these shifts is unsure by about that much, and those from the blank were mostly more negative than the measured ones.", "threshold_shift_of_all_cells_V": {"mean": -0.549, "standard_error": 0.068, "cells": 128, "mean_from_the_stack_with_no_layer": -0.284}, "r2SCAN": {"vacuum_step_hafnia_less_silica_eV": -0.906, "slab_gap_eV": 4.535, "highest_filled_state_shares": {"Si": 0.0, "O": 0.95, "Hf": 0.04, "Dy": 0.0, "Pr": 0.0}, "lowest_empty_state_shares": {"Si": 0.0, "O": 0.4, "Hf": 0.6, "Dy": 0.0, "Pr": 0.0}, "threshold_shift_V": -1.177, "largest_force_left_eV_per_angstrom": 0.043, "dopants": {"Dy": {"effective_coordination_number": 5.02, "oxygen_bond_angstrom": 2.261, "share_of_its_oxygens_on_Si": 0.4, "share_of_its_oxygens_on_Hf": 0.6}, "Pr": {"effective_coordination_number": 5.76, "oxygen_bond_angstrom": 2.42, "share_of_its_oxygens_on_Si": 0.53, "share_of_its_oxygens_on_Hf": 0.47}}, "Si_O_Si_bridges": 41, "oxygens_on_one_Si": 14, "O_O_bonds": 0}, "structure_from_the_learned_potentials": {"cell_angstrom": [10.5, 10.5, 29.0], "elements": "Si Si Si O O Si O Si O O O O O Si O Si O Si O O O Si O O Si O O O O O Si Si Si O Si Si O Si O O O O Si O Si O O O O O Si Si O O O Si Si O O O Si O O Si O O O O O O O O Hf O O O Hf O O O O O O O O O O O Hf Hf O O O O Hf O Hf Hf Hf Hf Hf O O O O Hf O Hf O Hf Hf O O O O Hf O O Hf O Hf Hf Hf O O Hf Hf O Hf Hf O O O O Hf O O O O O O O O O Dy Dy Pr O Pr O O O O Dy Pr O O Dy O O Pr O O O", "tags": "10000010011110101010001000001111110011000001101000111111111011110110100012221221221222211111122111212121121212221121112221122111221221211122122111111111111111111111", "positions_angstrom": [[3.048, 5.686, 11.423], [4.351, 6.326, 8.757], [2.448, 8.462, 7.908], [2.838, 4.144, 6.068], [7.627, 9.33, 5.21], [5.653, 1.527, 7.658], [5.018, 0.881, 9.001], [7.677, 0.293, 5.905], [6.146, 0.677, 6.338], [8.893, 1.04, 16.283], [4.324, 2.648, 14.198], [3.966, 6.413, 10.318], [6.18, 7.769, 12.24], [7.079, 5.138, 6.011], [9.304, 1.453, 13.77], [1.261, 4.443, 6.318], [3.1, 2.18, 12.036], [0.442, 7.311, 6.259], [4.696, 9.398, 10.709], [1.574, 8.473, 6.525], [0.241, 3.421, 5.517], [9.214, 2.897, 5.833], [9.879, 4.33, 10.061], [8.537, 1.519, 5.174], [8.112, 7.9, 5.84], [5.745, 7.101, 8.599], [7.882, 7.853, 7.461], [10.353, 6.924, 7.71], [1.474, 2.603, 9.747], [9.585, 10.073, 11.9], [10.456, 7.787, 9.159], [8.794, 10.102, 10.473], [9.196, 5.691, 10.663], [10.366, 6.801, 10.445], [7.291, 6.694, 8.451], [4.309, 4.074, 6.747], [7.252, 9.787, 10.82], [10.381, 0.534, 12.958], [3.362, 9.729, 8.256], [4.557, 2.524, 7.059], [8.149, 4.062, 5.449], [8.451, 0.153, 7.323], [8.473, 1.536, 8.191], [9.4, 8.969, 9.468], [3.961, 10.339, 9.628], [7.405, 5.312, 7.602], [1.436, 8.404, 9.169], [3.285, 7.091, 7.823], [7.002, 2.208, 8.261], [9.685, 7.836, 5.406], [5.989, 9.284, 11.746], [8.91, 2.254, 15.158], [7.939, 6.336, 9.864], [2.464, 6.509, 12.668], [1.323, 6.642, 15.239], [8.249, 7.233, 16.072], [1.935, 1.694, 10.992], [8.943, 1.036, 9.678], [8.715, 6.147, 14.975], [4.376, 4.826, 8.181], [3.42, 3.391, 13.069], [4.052, 4.576, 12.156], [1.871, 4.952, 10.551], [0.918, 4.108, 9.526], [0.984, 4.418, 7.938], [2.634, 0.382, 10.398], [5.685, 10.217, 13.049], [9.368, 2.627, 7.431], [6.986, 8.026, 15.409], [7.318, 6.586, 5.276], [1.026, 5.926, 5.68], [5.529, 4.662, 5.821], [1.457, 9.82, 19.742], [3.876, 6.376, 22.003], [6.363, 1.13, 23.762], [3.876, 9.876, 22.005], [6.677, 2.935, 19.549], [6.405, 6.376, 21.806], [1.158, 6.372, 21.827], [8.172, 2.786, 18.16], [6.362, 4.628, 23.76], [3.564, 1.122, 23.823], [2.778, 9.547, 18.012], [8.803, 8.124, 23.826], [1.118, 4.623, 23.783], [6.363, 8.133, 23.756], [9.132, 2.869, 22.011], [2.564, 4.589, 19.804], [6.62, 9.948, 19.682], [5.574, 3.437, 15.679], [2.571, 8.078, 20.071], [0.08, 4.593, 20.135], [2.802, 6.461, 18.105], [6.405, 9.883, 21.802], [2.415, 6.373, 23.406], [2.647, 0.833, 16.183], [1.416, 6.32, 19.724], [4.028, 4.724, 18.331], [10.25, 1.121, 22.306], [9.279, 1.14, 18.481], [7.656, 9.874, 23.39], [5.272, 8.188, 20.198], [1.16, 9.874, 21.825], [5.317, 1.185, 19.685], [2.605, 0.966, 19.719], [2.414, 2.872, 23.406], [0.021, 8.167, 20.205], [10.247, 4.621, 22.308], [5.264, 4.588, 20.125], [7.656, 6.374, 23.393], [2.414, 9.873, 23.407], [9.132, 9.872, 22.009], [7.779, 8.076, 19.832], [9.4, 8.348, 16.373], [6.407, 2.872, 21.803], [1.572, 2.767, 19.719], [5.311, 6.444, 18.207], [7.828, 1.122, 19.969], [7.655, 2.87, 23.392], [3.563, 8.123, 23.822], [4.994, 4.626, 22.287], [9.339, 8.181, 18.521], [4.015, 8.028, 18.617], [1.16, 2.868, 21.824], [3.878, 2.875, 22.007], [6.652, 6.368, 19.696], [3.917, 0.812, 17.895], [0.073, 6.539, 18.24], [4.993, 8.127, 22.284], [4.995, 1.126, 22.286], [0.666, 1.543, 11.953], [1.119, 8.125, 23.783], [8.802, 4.62, 23.824], [7.791, 4.751, 19.739], [10.248, 8.124, 22.308], [3.676, 4.53, 16.275], [0.064, 1.117, 20.155], [5.602, 5.208, 14.642], [1.119, 1.125, 23.783], [8.805, 1.12, 23.825], [3.451, 8.546, 15.117], [9.133, 6.373, 22.014], [3.562, 4.625, 23.821], [10.023, 3.434, 15.402], [6.935, 10.18, 16.215], [3.44, 6.375, 14.755], [3.719, 0.11, 14.072], [5.383, 9.613, 17.986], [1.245, 8.97, 15.967], [3.117, 2.768, 18.142], [0.346, 2.724, 18.096], [0.948, 10.295, 13.932], [2.112, 3.948, 13.849], [9.386, 4.612, 18.256], [1.822, 2.935, 16.089], [7.408, 2.88, 15.071], [8.034, 6.6, 17.599], [7.023, 6.342, 13.508], [0.116, 9.852, 18.19], [5.314, 1.202, 16.309], [0.197, 5.428, 13.789], [8.774, 5.555, 12.207], [8.004, 9.932, 18.122], [5.713, 3.573, 17.749]]}, "structure_after_r2SCAN": {"cell_angstrom": [10.5, 10.5, 29.0], "elements": "Si Si Si O O Si O Si O O O O O Si O Si O Si O O O Si O O Si O O O O O Si Si Si O Si Si O Si O O O O Si O Si O O O O O Si Si O O O Si Si O O O Si O O Si O O O O O O O O Hf O O O Hf O O O O O O O O O O O Hf Hf O O O O Hf O Hf Hf Hf Hf Hf O O O O Hf O Hf O Hf Hf O O O O Hf O O Hf O Hf Hf Hf O O Hf Hf O Hf Hf O O O O Hf O O O O O O O O O Dy Dy Pr O Pr O O O O Dy Pr O O Dy O O Pr O O O", "tags": "10000010011110101010001000001111110011000001101000111111111011110110100012221221221222211111122111212121121212221121112221122111221221211122122111111111111111111111", "positions_angstrom": [[3.015, 5.673, 11.329], [4.351, 6.326, 8.757], [2.448, 8.462, 7.908], [2.838, 4.144, 6.068], [7.627, 9.33, 5.21], [5.653, 1.527, 7.658], [5.01, 0.875, 8.995], [7.677, 0.293, 5.905], [6.146, 0.677, 6.338], [8.876, 1.123, 15.912], [4.325, 2.645, 13.916], [3.909, 6.493, 10.282], [6.178, 7.782, 12.099], [7.079, 5.138, 6.011], [9.245, 1.491, 13.454], [1.261, 4.443, 6.318], [3.145, 2.114, 11.79], [0.442, 7.311, 6.259], [4.672, 9.632, 10.911], [1.574, 8.473, 6.525], [0.241, 3.421, 5.517], [9.214, 2.897, 5.833], [9.855, 4.271, 9.984], [8.537, 1.519, 5.174], [8.112, 7.9, 5.84], [5.745, 7.101, 8.599], [7.882, 7.853, 7.461], [10.353, 6.924, 7.71], [1.49, 2.564, 9.582], [9.65, 9.992, 11.801], [10.464, 7.774, 9.147], [8.81, 10.084, 10.413], [9.21, 5.641, 10.592], [10.377, 6.76, 10.406], [7.291, 6.694, 8.451], [4.309, 4.074, 6.747], [7.261, 9.838, 10.777], [10.39, 0.567, 12.778], [3.362, 9.729, 8.256], [4.557, 2.524, 7.059], [8.149, 4.062, 5.449], [8.451, 0.153, 7.323], [8.473, 1.536, 8.191], [9.38, 8.936, 9.414], [3.947, 10.35, 9.642], [7.405, 5.312, 7.602], [1.438, 8.394, 9.169], [3.285, 7.091, 7.823], [7.002, 2.208, 8.261], [9.685, 7.836, 5.406], [6.076, 9.342, 11.792], [8.912, 2.347, 14.815], [7.94, 6.321, 9.854], [2.442, 6.483, 12.572], [1.372, 6.733, 15.041], [8.282, 7.269, 15.765], [1.912, 1.651, 10.828], [8.974, 1.034, 9.657], [8.754, 6.093, 14.783], [4.376, 4.826, 8.181], [3.399, 3.356, 12.809], [4.052, 4.547, 11.94], [1.836, 4.911, 10.5], [0.899, 4.06, 9.484], [0.984, 4.418, 7.938], [2.521, 0.287, 10.287], [5.975, 10.186, 13.199], [9.368, 2.627, 7.431], [7.004, 7.982, 15.069], [7.318, 6.586, 5.276], [1.026, 5.926, 5.68], [5.529, 4.662, 5.821], [1.52, 9.906, 19.319], [3.954, 6.465, 21.561], [6.441, 1.219, 23.32], [3.954, 9.964, 21.562], [6.751, 3.028, 19.144], [6.483, 6.465, 21.363], [1.236, 6.461, 21.384], [8.227, 2.881, 17.752], [6.44, 4.716, 23.317], [3.642, 1.211, 23.381], [2.816, 9.634, 17.624], [8.881, 8.213, 23.383], [1.196, 4.712, 23.34], [6.441, 8.222, 23.313], [9.21, 2.958, 21.569], [2.62, 4.687, 19.393], [6.676, 10.022, 19.238], [5.596, 3.459, 15.34], [2.645, 8.153, 19.642], [0.145, 4.681, 19.69], [2.859, 6.546, 17.656], [6.483, 9.972, 21.359], [2.493, 6.462, 22.964], [2.701, 0.895, 15.825], [1.476, 6.418, 19.28], [4.074, 4.801, 17.947], [10.328, 1.21, 21.863], [9.304, 1.218, 18.059], [7.734, 9.963, 22.948], [5.338, 8.262, 19.746], [1.238, 9.963, 21.383], [5.371, 1.264, 19.28], [2.672, 1.04, 19.332], [2.492, 2.961, 22.963], [0.098, 8.269, 19.776], [10.325, 4.71, 21.866], [5.336, 4.686, 19.698], [7.734, 6.463, 22.95], [2.492, 9.962, 22.964], [9.21, 9.961, 21.567], [7.847, 8.185, 19.467], [9.407, 8.418, 15.983], [6.485, 2.961, 21.361], [1.632, 2.848, 19.3], [5.364, 6.512, 17.762], [7.885, 1.194, 19.547], [7.733, 2.959, 22.95], [3.641, 8.212, 23.38], [5.072, 4.715, 21.844], [9.376, 8.293, 18.144], [4.075, 8.11, 18.176], [1.238, 2.956, 21.381], [3.956, 2.964, 21.565], [6.727, 6.463, 19.246], [3.982, 0.883, 17.533], [0.121, 6.655, 17.82], [5.071, 8.216, 21.842], [5.073, 1.214, 21.843], [0.636, 1.587, 11.765], [1.197, 8.214, 23.341], [8.88, 4.709, 23.381], [7.857, 4.837, 19.324], [10.326, 8.212, 21.866], [3.663, 4.554, 15.917], [0.128, 1.202, 19.718], [5.572, 5.232, 14.346], [1.197, 1.214, 23.34], [8.883, 1.209, 23.382], [3.532, 8.637, 14.908], [9.211, 6.462, 21.571], [3.64, 4.714, 23.378], [10.065, 3.485, 15.054], [6.95, 10.206, 15.691], [3.486, 6.486, 14.605], [3.78, 0.177, 13.834], [5.425, 9.692, 17.553], [1.279, 9.032, 15.69], [3.178, 2.833, 17.779], [0.397, 2.812, 17.68], [0.986, 10.392, 13.749], [2.031, 3.834, 13.514], [9.445, 4.701, 17.838], [1.853, 2.97, 15.765], [7.441, 3.018, 14.703], [8.058, 6.703, 17.309], [7.054, 6.303, 13.306], [0.165, 9.945, 17.761], [5.361, 1.256, 15.912], [0.255, 5.448, 13.611], [8.823, 5.478, 12.128], [8.039, 9.999, 17.688], [5.752, 3.626, 17.37]]}, "notes_on_the_results": {"known_limit": "Where our DFT code holds a lanthanide's 4f shell in the core, it uses pslibrary's PAW files with an added f projector. That projector was set by agreement with VASP, so a repeat in VASP isn't wholly independent. "}, "run_times": ["melt and quench of 2 cells with the learned potential PET-MAD, 64 runs (164 atoms): 3,172 to 6,674 s each on 4 vCPUs (AMD EPYC, Intel Xeon).", "r²SCAN relaxation in our DFT code, 128 runs (164 atoms): 151 to 1,107 s each on 16 vCPUs (AMD EPYC, Intel Xeon).", "HSE06 single point in our DFT code, 4 runs (164 atoms): 592 to 872 s each on 16 vCPUs (AMD EPYC, Intel Xeon)."]}